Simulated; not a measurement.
{"formula": "La4PdGe2", "space_group": "I-42d", "property": "relaxed structure and formation energy", "method": {"name": "r²SCAN", "program": "dft", "known_error": "On alloys and other crystals with few anions or none in our tests, it missed measured formation enthalpies by 0.05 eV per atom and volumes by 1.5% on average. Its competing phases and elements may have used any of our builds. Put on one zero, their energies agreed within 0.13 meV per atom in nine of ten, but about one magnetic run in fifty ended in another state."}, "notes": ["A learned potential took the relaxation's first steps, and DFT finished it. No distortion of lower symmetry was looked for, except any that an order of spins or orbitals brings, so the crystal may be unstable against one.", "The hull is built from a list of measured and predicted phases of these elements, in the same method. Most of those were relaxed by a learned potential and then loosely by DFT, which in a few left the potential's cell as it was.", "In our tests the cohesive energies of 22 transition metals missed by 0.4 eV per atom on average, and a compound carries its elements' errors in proportion.", "The states at the Fermi level are averaged over about 0.1 eV.", "The formation energy is relative to double hcp La, fcc Pd (ferromagnetic in r²SCAN, unlike the real metal; the moments lower that metal by about 10 meV per Pd atom) and diamond Ge.", "Our list of phases has no other structure of this formula, so none was compared."], "structure": {"cell": {"a": 9.144, "c": 9.699}, "sites": [["La", "16e", 0.0693, 0.1913, 0.3153], ["Pd", "4a", 0, 0, 0], ["Ge", "8d", 0.3813, 0.25, 0.125]], "relaxed_in": "r²SCAN", "before_relaxation": {"source": "a calculated one from the Alexandria database", "space_group": "I-42d", "cell": {"a": 9.184, "c": 9.548}, "sites": [["La", "16e", 0.0704, 0.1873, 0.312], ["Pd", "4a", 0, 0, 0], ["Ge", "8d", 0.3826, 0.25, 0.125]]}}, "values": {"formation_energy_eV_per_atom": -0.837, "energy_above_hull_meV_per_atom": 56, "cohesive_energy_eV_per_atom": 4.78, "band_gap_eV": 0.0, "states_at_fermi_level_per_eV_per_atom": 0.84, "unenhanced_sommerfeld_coefficient_mJ_per_K2_per_mol_of_atoms": 1.98, "density_g_per_cm3": 6.61, "volume_Å3_per_atom": 28.96, "magnetic_order": "none", "dimensions_of_bonding": 3, "is_polar": false, "nearest_neighbours_Å": {"La–Pd": 2.96, "La–Ge": 3.05}, "neighbours": {"La": "2 Pd at 2.96 and 3.58 Å, 4 Ge at 3.05 to 3.44 Å and 3 La (1 at 3.50, 1 at 3.72 and 1 at 3.84 Å)", "Pd": "8 La (4 at 2.96 and 4 at 3.58 Å)", "Ge": "8 La at 3.05 to 3.44 Å"}, "lowest_mixture_of_other_formulas": [{"formula": "La4Ge3", "space_group": "I-43d", "share_of_atoms": 0.667, "formation_energy_eV_per_atom": -0.974, "structure_is_by_analogy": true}, {"formula": "LaPd", "space_group": "Cmcm", "share_of_atoms": 0.214, "formation_energy_eV_per_atom": -0.844, "structure_is_from": "the Materials Project"}, {"formula": "La7Pd3", "space_group": "P6_3mc", "share_of_atoms": 0.119, "formation_energy_eV_per_atom": -0.534, "structure_is_from": "the Materials Project"}], "energy_above_that_mixture_meV_per_atom": 56}, "notes_on_the_results": {"notes": ["No lower state came from starting with parallel or opposed spins. The relaxation ended with a net 0.05 μB in its cell of 14 atoms, which counts as only a trace, so the final run had no spin."]}, "run_times": {"relaxation_and_ground_state": ["The learned potential PET-MAD, first guess at the structure, which DFT may not use (14 atoms): 14 s on 4 vCPUs (AMD EPYC).", "r²SCAN single point, 7 runs (14 atoms): from 35 s (5×5×5 k-mesh, light settings) to 2.7 min (5×5×5 k-mesh, spin-polarised, light settings) on 4 vCPUs (Intel Xeon), summing to 11 min.", "r²SCAN single point, 9 runs (14 atoms, 5×5×5 k-mesh, spin-polarised, light settings): 13 s to 3.1 min each on 16 vCPUs, summing to 9.0 min.", "r²SCAN relaxation, 2 runs (14 atoms, 5×5×5 k-mesh, spin-polarised, 7 steps): 46 s to 3.9 min each on 16 vCPUs.", "r²SCAN single point with band energies (14 atoms, 5×5×5 k-mesh, bands at 59 k-points): 26 s on 16 vCPUs (Intel Xeon).", "Together these used 4.5 vCPU-hours."]}}